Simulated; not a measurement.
{"formula": "Sc2GeO5", "space_group": "C2/c", "property": "spin–orbit splittings at the band edges", "method": {"name": "r²SCAN with spin–orbit coupling", "program": "dft", "known_error": "In our tests on 11 semiconductors with no atom heavier than tellurium, r²SCAN's split-off energies were typically 5% under the measured ones (in Carrier and Wei, arXiv:cond-mat/0403409), while its gaps are usually too narrow, and its spin splittings have had only one test against measurement (Sakano et al., arXiv:1205.3005)."}, "notes": ["The bands, and so the gap, were made self-consistent with spin–orbit coupling, with no atom moved.", "The crystal has an inversion, which with time reversal keeps every level twofold, so no band's spins are split.", "Coordinates of k are in the reciprocal axes of the conventional cell.", "The remaining notes are on the crystal's structure and ground state.", "The gap in r²SCAN is typically 20 to 30% too narrow, by our tests."], "caution": "The crystal's structure or ground state is in some doubt; see the notes after the results.", "structure": {"cell": {"a": 10.918, "b": 10.491, "c": 10.654, "beta": 93.48}, "sites": [["Sc", "8f", 0.0113, 0.1405, 0.4299], ["Sc", "8f", 0.1548, 0.3512, 0.9382], ["Sc", "8f", 0.1767, 0.3152, 0.2454], ["Ge", "4e", 0, 0.8563, 0.25], ["Ge", "8f", 0.1674, 0.3938, 0.544], ["O", "4e", 0, 0.2369, 0.25], ["O", "8f", 0.0128, 0.0482, 0.6149], ["O", "8f", 0.0319, 0.3065, 0.5465], ["O", "8f", 0.1366, 0.2305, 0.7805], ["O", "8f", 0.1536, 0.4557, 0.1135], ["O", "8f", 0.1663, 0.2025, 0.0749], ["O", "8f", 0.1761, 0.4536, 0.3881], ["O", "8f", 0.1971, 0.1775, 0.3962]], "relaxed_in": "r²SCAN", "starting_structure": "a calculated one from the Materials Project"}, "values": {"r²SCAN_gap_without_the_coupling_eV": 4.94, "r²SCAN_gap_with_the_coupling_eV": 4.94, "valence_top_at": "zone-boundary point k = (1, 0, 0)", "conduction_bottom_at": "Γ", "valence_spin_splitting_meV": 0, "valence_spin_splitting_coefficient_α_eV_Å": 0, "conduction_spin_splitting_meV": 0, "conduction_spin_splitting_coefficient_α_eV_Å": 0}, "ground_state": {"method": "r²SCAN", "program": "dft", "energy_above_hull_meV_per_atom": 0, "magnetic_order": "none"}, "notes_on_the_results": {"notes": ["Without the coupling, neither edge is a threefold level that lies clear of the other bands, so no split-off energy is given.", "The remaining notes are on the crystal's structure and ground state.", "Learned potentials relaxed some other structures of this formula and put them higher, and DFT didn't calculate them, so one may still be lower."]}, "run_times": {"this_property": ["r²SCAN+SOC single point with band energies (48 atoms, 18 k-points, with a search for the band edges): 60 min on 16 vCPUs (AMD EPYC)."]}}